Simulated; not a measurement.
{"formula": "C10H6Cl6N2Zn", "space_group": "P-4b2", "property": "orbital make-up of the electronic states", "method": {"name": "r²SCAN+rVV10, with Löwdin's projections of the states", "program": "our DFT code", "known_error": "In our tests on 61 crystals, our DFT code and VASP agreed within 0.05 eV on a centre and 1 point on a share nine times in ten, but another choice of orbitals often changes a share by 10 to 60% of itself, and typically moves a centre by 0.1 eV, or by 0.3 for an early metal's d and 0.7 for a metal's p."}, "notes": ["Our DFT code projects the states on free atoms' orbitals, made orthogonal by Löwdin's method, and our own script averages over energy, so counts and shares are approximate.", "A shell's centre is the mean energy of the middle 80% of its filled states, over all its element's atoms, and its marks are the means around their 10% and 90% points. Its count includes its share of the bonds, so a formally empty shell has one too.", "What a shell has below the lowest energy that is counted, as in the 2s bands of N, O and F, is left out, so its count can be short.", "In our tests against measurement (in arXiv:1505.05245 and arXiv:2007.11150), r²SCAN put the d states of Zn and Cd 1.6 to 3.2 eV too high.", "Energies are from the valence-band top, and states are counted down to −12 eV, or −17 for Zn 3d. A shell may have gaps between its marks, so its centre is a mean and needn't be a level. Weight in a distant band can pull a mark far out, and the centre too.", "The shares of the highest filled and the lowest empty state are means over any states that are degenerate with them. Those within 0.3 eV can differ, since a flatter band nearby can outweigh that state.", "The rest of the states lies in shells that aren't named, such as most elements' outer s, or in no orbital, as between the atoms. Most metals' empty p shells aren't projected on, so their neighbours' counts and shares take in part of that weight.", "The remaining notes are on the crystal's structure and ground state.", "The gap in r²SCAN+rVV10 is typically 20 to 30% too narrow, by our tests."], "values": {"filled_shells": {"Zn 3d": {"electrons_per_atom": 10.0, "centre_eV": -4.51, "lower_mark_eV": -5.1, "upper_mark_eV": -3.4}, "C 2p": {"electrons_per_atom": 2.7, "centre_eV": -5.03, "lower_mark_eV": -9.6, "upper_mark_eV": -0.7}, "N 2p": {"electrons_per_atom": 3.5, "centre_eV": -4.17, "lower_mark_eV": -8.8, "upper_mark_eV": -0.8}, "H 1s": {"electrons_per_atom": 0.7, "centre_eV": -5.77, "lower_mark_eV": -9.5, "upper_mark_eV": -3.3}, "Cl 3p": {"electrons_per_atom": 5.3, "centre_eV": -2.16, "lower_mark_eV": -5.5, "upper_mark_eV": -0.4}}, "shares_within_0.3_eV_of_the_valence_band_top_percent": {"Cl 3p": 56, "C 2p": 32, "N 2p": 5, "Zn 3d": 4, "the rest": 2}, "shares_within_0.3_eV_of_the_conduction_band_bottom_percent": {"C 2p": 65, "N 2p": 27, "Cl 3p": 2, "the rest": 6}, "shares_of_the_highest_filled_state_percent": {"Cl 3p": 79, "C 2p": 13, "Zn 3d": 7, "the rest": 1}, "shares_of_the_lowest_empty_state_percent": {"C 2p": 64, "N 2p": 27, "Cl 3p": 1, "the rest": 7}}, "structure": {"cell": {"a": 13.631, "c": 3.608}, "sites": [["Zn", "2c", 0, 0.5, 0], ["C", "4g", 0.2429, 0.7429, 0], ["C", "8i", 0.0908, 0.2957, 0.1033], ["C", "8i", 0.1618, 0.2228, 0.1107], ["N", "4g", 0.3873, 0.8873, 0], ["H", "4g", 0.1868, 0.6868, 0], ["H", "8i", 0.0159, 0.2812, 0.1857], ["Cl", "4h", 0.0876, 0.5876, 0.5], ["Cl", "8i", 0.1067, 0.8694, 0.7393]], "relaxed_in": "r²SCAN+rVV10", "starting_structure": "a measured one from the Crystallography Open Database"}, "ground_state": {"method": "r²SCAN+rVV10", "program": "our DFT code", "energy_above_hull_meV_per_atom": 228, "magnetic_order": "none"}, "run_times": {"this_property": ["Our DFT code, r²SCAN+rVV10 single point with density of states (50 atoms, 63 k-points, 240-point k-mesh for the density of states): 98 s on 16 vCPUs (AMD EPYC)."]}}